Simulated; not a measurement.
{"material": "amorphous C₄₈B₄₂H₁₀ at 1.727 g/cm³", "nominal_atomic_percent": {"B": 42.0, "C": 48.0, "H": 10.0}, "how_its_cells_were_made": "Learned potentials (NEPs) cooled 6 melts of about 110 atoms (starting temperature 3200 to 3500 K) at 7 to 30 K/ps, at the stated density. Of several coolings of each, the amorphous one of lowest energy was annealed by the learned potential PET-MAD. The amorphous ones were 6 from NEP89. VASP, in r²SCAN+rVV10 without spin, then relaxed each glass's atoms at 0 K. Springs hindered gas molecules from forming while it was hot. The density is an input. So fast a quench leaves far more dangling bonds than a real film has, and the composition may really crystallise or unmix.", "cell": "Number 2 of 6. One cell's values scatter about the glass's.", "atoms_in_the_cell": {"B": 47, "C": 53, "H": 11}, "structure": {"method": "A learned potential's quench, last relaxed in r²SCAN+rVV10 by our DFT code.", "cubic_cell_side_angstrom": 10.358, "positions_angstrom": {"B": [[9.89, 5.87, 8.81], [2.17, 5.36, 1.08], [5.72, 10.04, 1.36], [3.24, 1.69, 9.48], [3.9, 3.84, 2.69], [9.36, 7.77, 7.5], [7.8, 9.61, 7.4], [3.52, 1.49, 1.31], [1.46, 1.26, 9.59], [6.35, 4.26, 3.76], [7.38, 1.22, 6.39], [9.34, 8.47, 0.76], [9.99, 2.02, 0.09], [1.3, 2.13, 6.5], [8.32, 7.3, 5.42], [6.66, 8.81, 6.37], [3.05, 5.36, 9.94], [5.03, 0.39, 7.09], [0.27, 4.62, 0.17], [9.94, 6.79, 1.83], [9.15, 2.89, 6.14], [3.35, 1.95, 3.72], [9.41, 1.07, 8.01], [2.43, 4.46, 5.02], [1.66, 3.21, 1.21], [0.48, 3.98, 4.96], [1.1, 9.3, 0.77], [2.69, 0.13, 7.31], [1.74, 7.68, 7.37], [8.77, 9.82, 10.05], [4.61, 5.62, 5.0], [3.92, 2.74, 8.33], [9.59, 3.41, 2.37], [3.96, 10.09, 1.36], [8.06, 1.31, 1.65], [4.61, 3.6, 5.07], [4.33, 5.64, 8.83], [1.93, 10.33, 4.87], [1.98, 5.04, 8.67], [3.06, 7.17, 6.44], [2.79, 6.55, 8.69], [3.21, 5.45, 7.4], [3.14, 9.35, 8.58], [3.05, 2.08, 6.29], [0.15, 7.26, 0.03], [0.24, 3.35, 8.06], [1.44, 4.36, 3.53]], "C": [[0.35, 7.89, 6.84], [0.4, 4.67, 8.88], [9.79, 7.36, 4.55], [4.27, 8.2, 6.49], [2.77, 0.53, 3.71], [9.05, 7.04, 8.94], [4.01, 9.48, 7.28], [9.25, 0.77, 0.8], [8.17, 2.77, 2.25], [5.85, 5.93, 8.82], [4.56, 1.97, 7.04], [8.92, 1.39, 6.49], [6.81, 3.23, 2.63], [1.15, 9.01, 4.65], [7.2, 6.18, 5.22], [10.27, 7.66, 3.12], [0.29, 3.31, 6.4], [0.0, 3.94, 3.6], [8.14, 8.33, 6.61], [2.28, 2.04, 0.4], [5.63, 7.89, 10.33], [7.31, 4.73, 4.93], [4.87, 4.59, 3.81], [0.68, 5.99, 0.9], [3.49, 4.27, 8.5], [6.42, 6.98, 9.52], [6.39, 8.83, 0.61], [6.78, 2.64, 6.06], [8.45, 10.35, 8.63], [0.07, 1.94, 8.85], [5.42, 2.87, 6.15], [5.84, 1.98, 2.74], [2.25, 8.07, 8.97], [1.69, 9.28, 2.21], [2.85, 10.12, 2.51], [0.01, 3.3, 0.94], [2.42, 4.28, 2.24], [4.32, 2.35, 2.37], [1.34, 8.23, 10.02], [0.93, 8.67, 3.25], [3.17, 2.97, 4.95], [1.93, 0.8, 6.2], [6.48, 10.35, 6.67], [6.59, 0.78, 2.07], [7.81, 8.51, 0.2], [9.99, 9.85, 0.74], [5.52, 7.87, 6.0], [0.36, 8.15, 5.42], [2.53, 0.43, 8.86], [3.23, 5.65, 5.8], [7.79, 7.42, 9.64], [5.83, 6.57, 5.38], [7.81, 3.62, 5.69]], "H": [[5.85, 1.74, 3.81], [9.99, 6.27, 4.66], [3.53, 9.42, 0.47], [9.54, 0.69, 5.91], [6.52, 5.28, 8.25], [2.31, 2.76, 7.16], [4.56, 7.8, 0.06], [6.5, 3.79, 1.71], [6.86, 0.05, 2.88], [7.64, 0.71, 8.87], [8.85, 6.26, 1.82]]}}, "density": {"method": "It's an input.", "g_per_cm3": 1.73}, "pressure": {"method": "The static pressure at that density, in r²SCAN+rVV10 by our DFT code.", "known_error": "It was within 1.5 GPa of VASP's in 19 films. It depends on the quench, and isn't a prediction of a deposited film's stress.", "gpa": -6.2}, "thermal_conductivity": {"method": "Calculated by the harmonic theory of Allen and Feldman, in r²SCAN+rVV10 without spin, by our plane-wave PAW DFT code. That relaxed the cell's atoms again at its volume, to 0.003 eV/Å, and found its force constants by perturbation theory, at 500 eV and the k-point (¼, ¼, ¼). They were interpolated to 4×4×4 wavevectors. The long-ranged forces of the Born charges are left out in this cell, where the filled and empty levels at that k-point, which may be a defect's, lie within 0.5 eV, and the levels there are smeared by 0.05 eV. A mode's diffusivity sums its couplings to the others by the heat flux, and we gave that sum's delta function a Gaussian's standard deviation of 2.2 meV, which is four spacings of the lower half of the modes. The modes have Bose–Einstein statistics, and the structure is frozen at every temperature. Anharmonicity, the long free paths of sound waves, any electrons' heat and a film's interfaces are left out.", "known_error": "It failed its check, and can read far too low. For 17 films of silicon nitride, silicon and carbon at room temperature, it gave a median 0.7 of the measured value, and 0.4 to 1.0 for eight in ten. It told them apart no better than one constant does. Hydrogenated silicon came out at a third of the measured value, and a bulk diamond-like carbon at under a tenth. Three carbon films read 0.8 to 1.5 at room temperature, and 0.4 to 0.9 at 100 K.", "cautions": ["Some of these results are doubtful; see the notes after them."], "at_300_k_w_per_m_k": 1.32, "along_x_y_and_z_at_300_k_w_per_m_k": [1.44, 1.38, 1.15], "by_temperature_w_per_m_k": {"100 K": 0.394, "150 K": 0.677, "200 K": 0.936, "250 K": 1.15, "300 K": 1.32, "400 K": 1.56, "500 K": 1.71, "600 K": 1.81}, "notes_on_the_results": {"cautions": ["In this cell, halving or doubling the Gaussian changes the value at 100 K by 17%."]}}, "run_times": ["r²SCAN+rVV10 relaxation, perturbation theory and Allen–Feldman sums in our DFT code (111 atoms): 450 s on 16 vCPUs (AMD EPYC)."]}